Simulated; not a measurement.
{"formula": "K4CuPu3O12", "space_group": "Im-3m", "property": "magnetic ground state among collinear orders", "method": {"name": "r²SCAN", "program": "dft", "known_error": "On compounds of Ce, Yb and the actinides in our tests, it told rightly whether a magnet has a net moment or is an antiferromagnet in 29 of 41, and gave moments to 30 of 43 that have no magnetic order."}, "notes": ["The moments are spins alone, and a site's is that within a sphere whose radius is about 0.4 of its atom's shortest bond.", "A label such as O1 counts that element's sites, in the structure's order.", "The values with spin–orbit coupling rest on a further run, with no atom moved and the spins started along c. All the others leave it out. A small change in an actinide's spin doesn't show that the coupling matters little.", "A partly filled 5f shell has several states in r²SCAN, and a calculation can end in one that is up to 0.1 eV per atom above the lowest, with another gap and another ranking of the magnetic orders.", "The moments on plutonium are the spins alone, without the orbital moment, which opposes the spin and is usually as large or larger. The real moments on plutonium, and their order, may be quite different, or they may vanish.", "Without a U, r²SCAN can turn an insulating oxide or halide with moments into a metal.", "r²SCAN can give a metal moments that are too large, or that the real one lacks, and can choose the wrong order."], "caution": "Some of these results are doubtful; see the notes after them.", "values": {"magnetic_order": "ferrimagnetic", "kind_of_order_is_decided_in_this_method": false, "net_moment_μB_per_formula_unit": 3.31, "magnetisation_T": 0.13, "site_moments_μB": {"Cu": 0.12, "Pu": [1.96, -1.07], "O1": [0.01, -0.1], "O2": [0.05, -0.11]}, "spin_polarisation_at_fermi_level_percent": -21, "with_spin_orbit": {"sizes_of_spin_moments_μB": {"Cu": 0.18, "Pu": {"from": 0.98, "to": 1.8}}, "net_spin_moment_μB_per_formula_unit": 3.18}, "without_it_on_the_same_k_points": {"sizes_of_spin_moments_μB": {"Cu": 0.15, "Pu": {"from": 1.06, "to": 1.97}}, "net_spin_moment_μB_per_formula_unit": 3.36}, "list_of_orders_from_another_structure_or_filling": [{"order": "parallel spins (0.3 μB on Cu)", "energy_meV_per_magnetic_atom": 0}, {"order": "Cu opposed to Pu (spins opposed in all of the Cu–Pu pairs at 4.19 Å, none of the Pu–Pu pairs at 4.19 Å and all of the Cu–Pu pairs at 5.93 Å) (0.4 μB on Cu)", "energy_meV_per_magnetic_atom": 0.2}, {"order": "spins opposed in 1/3 of the Cu–Pu pairs at 4.19 Å, 1/3 of the Pu–Pu pairs at 4.19 Å and 2/3 of the Cu–Pu pairs at 5.93 Å (0.4 μB on Cu)", "energy_meV_per_magnetic_atom": 7.6}]}, "structure": {"cell": {"a": 8.404}, "sites": [["K", "8c", 0.25, 0.25, 0.25], ["Cu", "2a", 0, 0, 0], ["Pu", "6b", 0, 0.5, 0.5], ["O", "12d", 0.25, 0, 0.5], ["O", "12e", 0.2724, 0, 0]], "relaxed_in": "r²SCAN", "starting_structure": "a calculated one from the Alexandria database"}, "ground_state": {"method": "r²SCAN", "program": "dft", "energy_above_hull_meV_per_atom": 73}, "notes_on_the_results": {"notes": ["By their coarse meshes of k-points, the list's energies can be several meV off.", "The runs in the list of orders had another structure, spin state or filling of the orbitals than the ground state, so their energies don't measure the coupling of its spins.", "The polarisation is averaged over about 0.1 eV, and is negative since it favours the minority spin.", "The magnetic order is undecided, since the lowest states are too close to rank with confidence. One of them has a net moment of 6.8 μB per formula unit, and the values are for another. Spins are opposed in 2/3 of the Pu–Pu pairs at 4.20 Å and in 2/3 at 5.94 Å. The pairs that O bridges at over 140° are Pu–O–Pu at 4.20 Å (180°), 2/3 opposed.", "This is the lowest state found from 15 collinear starts. The list's distances and energies, per Pu, are from rougher runs with fewer k-points, on the structure to which parallel spins first relaxed. The order that ends lowest has 2/3 of Pu–Pu at 4.19 Å opposed. With the two compared states relaxed and with the full k-points, this state lies 1.8 meV per Pu below parallel spins. The list leaves out further states, from +11.0 up.", "Parallel spins gain 31 meV per Pu on leaving the crystal's symmetry, under which the electrons share a degenerate level's orbitals equally. That comes from filling some of those orbitals rather than others, together with the distortion, and mostly from the filling if the atoms hardly move. The comparison of the orders allows for it.", "Spin–orbit coupling, which the search of orders leaves out, splits an f shell's levels by itself, so the real crystal may gain nothing by distorting.", "In its magnetic order, a distortion strains the crystal by up to 0.9% and shifts atoms by up to 0.08 Å, which is averaged out in the structure that is given. Before that averaging, 2/3 of Pu has 6 O (2 at 1.89, 2 at 2.08 and 2 at 2.19 Å) and 1/3 has 6 O (2 at 1.96 and 4 at 2.03 Å).", "The minority spin has a gap of 0.43 eV, with the Fermi level within 0.05 eV of its lower edge. r²SCAN puts the filled 5f levels of plutonium too high and the empty ones too low, which can close a gap, and then makes its magnetic order and spin polarisation unreliable."]}}